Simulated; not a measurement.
{"formula": "BiGeF7", "space_group": "P2_1", "property": "Bader charges", "method": {"name": "r²SCAN, with Bader's analysis of the density", "program": "our DFT code", "known_error": "In our tests on over 100 crystals, our DFT code's and VASP's mean charges of an element differed by 0.01 e in the median, and by about 0.3 e at most, in perchlorates, where our DFT code's match a calculation with all the electrons."}, "notes": ["A Bader charge is not an oxidation state: in a salt it's usually smaller, and in an alloy it also counts how the atoms share the space.", "Our own script averages the atoms' charges, and gives any maximum of the density on a bond between two like atoms of a non-metal or metalloid to those atoms.", "The values leave out spin–orbit coupling.", "The remaining notes are on the crystal's structure and ground state.", "Without spin–orbit coupling, the gap in r²SCAN of a compound of Pb, Bi or Po can be far wider than the real one, as it is in PbTe and Bi₂Te₃.", "With spin–orbit coupling a gap in r²SCAN is usually too narrow, so it needn't be nearer the real one than the gap without."], "values": {"mean_charges_e": {"Bi": 2.38, "Ge": 2.83, "F": -0.74}, "mean_basin_volumes_Å3": {"Bi": 16.1, "Ge": 5.4, "F": 14.4}}, "structure": {"cell": {"a": 5.972, "b": 5.356, "c": 8.046, "beta": 100.42}, "sites": [["Bi", "2a", 0.1673, 0, 0.1833], ["Ge", "2a", 0.3004, 0.0203, 0.7191], ["F", "2a", 0.0474, 0.8403, 0.7177], ["F", "2a", 0.0884, 0.6513, 0.0335], ["F", "2a", 0.1323, 0.3064, 0.7168], ["F", "2a", 0.2492, 0.0163, 0.4943], ["F", "2a", 0.357, 0.039, 0.9489], ["F", "2a", 0.4523, 0.7126, 0.2842], ["F", "2a", 0.4762, 0.7482, 0.732]], "relaxed_in": "r²SCAN", "starting_structure": "a guess, made by putting other elements into another crystal's structure, and relaxing or resizing it with learned potentials"}, "ground_state": {"method": "r²SCAN", "program": "our DFT code", "energy_above_hull_meV_per_atom": 0, "magnetic_order": "none"}, "notes_on_the_results": {"notes": ["The basins leave out 3% of the cell, where the density is under 0.001 electrons per bohr³."]}, "run_times": {"this_property": ["Our DFT code, r²SCAN single point with Bader charges (18 atoms, 160 k-points): 12 s on 16 vCPUs (AMD EPYC)."]}}